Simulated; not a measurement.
{"formula": "Hf2Si", "space_group": "Pnma", "property": "plasma frequency and Fermi velocity", "method": {"name": "r²SCAN", "program": "The DFT code and BoltzTraP2 26.3.1", "known_error": "In our tests on 28 metals, its plasma frequencies missed the measured ones by 13% in the median and were mostly too high, most of all in the magnets Fe and FeSn, at 1.7 and 2.6 times the measured."}, "notes": ["BoltzTraP2 interpolated the bands from 420 irreducible k-points. The sums over the Fermi surface are at 300 K, without spin–orbit coupling. The plasma frequency is Drude's, unscreened. All electrons are taken to have one mean free path λ, which isn't calculated. Correlations that make electrons heavier are left out."], "caution": "The crystal's structure or ground state is in some doubt; see the notes after the results.", "structure": {"cell": {"a": 5.86, "b": 4.376, "c": 8.66}, "sites": [["Hf", "4c", 0.0856, 0.25, 0.1974], ["Hf", "4c", 0.156, 0.25, 0.545], ["Si", "4c", 0.1968, 0.25, 0.8673]], "relaxed_in": "r²SCAN", "starting_structure": "a guess, made by putting other elements into a known structure and scaling its cell"}, "values": {"plasma_frequency_eV": 3.19, "rms_fermi_velocity_1e5_m_per_s": 3.05, "resistivity_times_mean_free_path_1e-16_ohm_m2": 15.6, "lowest_plasma_frequency_eV": 3.0, "highest_plasma_frequency_eV": 3.51, "resistivity_times_mean_free_path_along_best_axis_1e-16_ohm_m2": 12.9, "resistivity_times_mean_free_path_along_worst_axis_1e-16_ohm_m2": 17.6}, "ground_state": {"method": "r²SCAN", "program": "dft", "energy_above_hull_meV_per_atom": 268, "magnetic_order": "none"}, "notes_on_the_results": {"notes": ["The plasma frequency is 3.51 eV along b, 3.03 along a and 3.00 along c, with a root mean square of 3.19. On their own k-mesh, these sums have 0.77 states per eV and atom at the Fermi level.", "The resistivity times λ is 12.9 × 10⁻¹⁶ Ω m² along b, 17.1 along a and 17.6 along c, with a harmonic mean of 15.6.", "The remaining notes are on the crystal's structure and ground state.", "Started from a learned potential's guess instead, DFT relaxes the crystal into another form, with space group Pnma and 18.97 Å³ per atom, which is 104 meV per atom lower.", "The crystal lies 268 meV per atom above another structure of this formula, one from the Materials Project in space group I4/mcm."]}, "run_times": {"this_property": ["r²SCAN single point with band energies, 5 runs (12 atoms, 210 k-points): from 13 s (bands at 69 k-points) to 25 s (bands at 320 k-points) on 16 vCPUs (AMD EPYC), summing to 94 s.", "BoltzTraP2, band interpolation and Boltzmann transport, 3 runs (12 atoms, 7 bands): from 2 s (69 irreducible k-points) to 4 s (420 irreducible k-points) on 4 vCPUs (Intel Xeon), summing to 9 s.", "Together these used 26 vCPU-minutes."]}}